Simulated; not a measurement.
{"material": "amorphous Ba₀.₉Hf₀.₁O₁.₁ on Ge", "family": "amorphous insulators on silicon, germanium and other cubic channels", "design": {"channel": "Ge", "host": "Ba", "guest": "Hf", "share": 0.1, "nitrogen": 0}, "what": "one periodic stack of amorphous Ba₀.₉Hf₀.₁O₁.₁ and Ge(001), with two interfaces", "formula": "Ba47Hf5Ge88O73", "method": "A stack is periodic, with two abrupt interfaces on Ge(001), and has no native oxide, interlayer, hydrogen or fixed charge. The insulator has just enough extra anions to take the electrons of the faces' cut bonds. The insulator was melted and quenched between the faces by the learned potential PET-MAD, with every mass set to 25 u, under restraints that keep the channel whole, its back bonds free of anions, the anions apart and the film unpolarised. Then r²SCAN relaxed it for up to about eight steps at one k-point, with the channel's inner planes held, and lined up the two sides by the potentials at their atoms. The insulator's edges are medians over 6 cells of the glass alone, which PET-MAD quenched and r²SCAN relaxed. They are from PBE0 with 1/ε∞ of exact exchange, in one snapshot of PET-MAD's zero-point and 300 K vibrations. The channel's edges are HSE06's at r²SCAN's lattice, with the valence edge raised as spin–orbit coupling raises r²SCAN's. The code is our DFT code, but for the channel's lattice and spin–orbit shift and the glass's ε∞, which are VASP's.", "check_against_measurements": {"summary": "This method failed its check, against internal photoemission from one group on 12 channels and photoemission from seven groups on silicon. Between channels, a change in the insulator's conduction edge over the channel's valence edge was 0.68 eV off (root mean square), where 0.5 was allowed and predicting no change gives 0.70. A change of insulator was 0.69 eV off for electrons, against 0.64, and 0.87 for holes, against 0.92. Without silica, both were about twice as far off as predicting no change. Against internal photoemission, the conduction edges of insulators other than silica lay 0.5 eV too low on silicon, on average, and 0.5 eV too high on germanium. Barriers for holes were 0.7 eV too high on average, and Al₂O₃'s and HfO₂'s on silicon 0.9 to 2.3 eV too high. Nine of the alloy channels weren't compared, SiGe among them. The channel's gap, which the barrier for electrons subtracts, is unchecked, as are the density, the permittivity and the bonds.", "properties": {}}, "caveats": ["The potential feels no long-range field, and it sets where the ions near the interface end up, and so the interface's dipole. Melting eight pairs again in r²SCAN moved their mean barriers by up to 0.7 eV, and the standard errors leave that out.", "A stack has a gap if r²SCAN gives it over 0.3 eV at its one k-point. The others are averaged in, and the mean is unsound if they are the majority.", "By our own rule, a cell is partly crystallised if its cations' strongest Bragg peak is over half a perfect crystal's. Glassy ones have 0.15 to 0.4 of it, and some lie between.", "The hybrid's gaps of these glasses can miss those of real films by about 2 eV either way. Silica's is 9.9 eV against a measured 8.9 (Afanas'ev and Stesmans, 2000)."], "this_stack": {"electron_barrier_ev": 1.55, "hole_barrier_ev": 1.933, "r2scan_gap_at_one_k_point_ev": 0.943}, "mean_of_all_stacks": {"electron_barrier_ev": 1.924, "hole_barrier_ev": 1.56, "percent_with_a_gap": 90.0}, "partly_crystallised": false, "strongest_bragg_peak_of_the_cations": 0.252, "mean_atom_of_the_channel_faces": {"bonds_to_insulator_anions": 2.0, "bonds_to_insulator_cations": 0.0, "bonds_along_the_face": 0.0, "share_with_under_four_bonds": 0.0}, "largest_force_left_ev_angstrom": 0.115, "quench_ps": 13.8, "structure_from_learned_potential": {"lattice_angstrom": [[11.361, 0.0, 0.0], [0.0, 11.361, 0.0], [0.0, 0.0, 38.227]], "sites_fractional": [["Ge", 0.9757, 0.9831, 0.3752], ["Ge", 0.2681, 0.2723, 0.3685], ["Ge", 0.0126, 0.5199, 0.3733], ["Ge", 0.235, 0.7315, 0.3701], ["Ge", 0.5288, 0.0193, 0.3749], ["Ge", 0.7383, 0.2422, 0.3725], ["Ge", 0.4899, 0.4841, 0.3707], ["Ge", 0.7646, 0.7695, 0.3736], ["Ge", 0.1206, 0.3794, 0.3347], ["Ge", 0.3815, 0.1234, 0.3362], ["Ge", 0.1209, 0.8776, 0.3366], ["Ge", 0.3792, 0.6258, 0.3343], ["Ge", 0.6278, 0.3753, 0.3341], ["Ge", 0.8753, 0.126, 0.3361], ["Ge", 0.6279, 0.8783, 0.3357], ["Ge", 0.8754, 0.6312, 0.3361], ["Ge", 0.9997, 0.2496, 0.2984], ["Ge", 0.2506, 0.0009, 0.2992], ["Ge", 0.0005, 0.7518, 0.2979], ["Ge", 0.2503, 0.5013, 0.2976], ["Ge", 0.5014, 0.2493, 0.2975], ["Ge", 0.7516, 0.0018, 0.2978], ["Ge", 0.5026, 0.7535, 0.2983], ["Ge", 0.7529, 0.5035, 0.2985], ["Ge", 0.125, 0.125, 0.26], ["Ge", 0.375, 0.375, 0.26], ["Ge", 0.125, 0.625, 0.26], ["Ge", 0.375, 0.875, 0.26], ["Ge", 0.625, 0.125, 0.26], ["Ge", 0.875, 0.375, 0.26], ["Ge", 0.625, 0.625, 0.26], ["Ge", 0.875, 0.875, 0.26], ["Ge", 0.0, 0.0, 0.2229], ["Ge", 0.25, 0.25, 0.2229], ["Ge", 0.0, 0.5, 0.2229], ["Ge", 0.25, 0.75, 0.2229], ["Ge", 0.5, 0.0, 0.2229], ["Ge", 0.75, 0.25, 0.2229], ["Ge", 0.5, 0.5, 0.2229], ["Ge", 0.75, 0.75, 0.2229], ["Ge", 0.125, 0.375, 0.1857], ["Ge", 0.375, 0.125, 0.1857], ["Ge", 0.125, 0.875, 0.1857], ["Ge", 0.375, 0.625, 0.1857], ["Ge", 0.625, 0.375, 0.1857], ["Ge", 0.875, 0.125, 0.1857], ["Ge", 0.625, 0.875, 0.1857], ["Ge", 0.875, 0.625, 0.1857], ["Ge", 0.0, 0.25, 0.1486], ["Ge", 0.25, 0.0, 0.1486], ["Ge", 0.0, 0.75, 0.1486], ["Ge", 0.25, 0.5, 0.1486], ["Ge", 0.5, 0.25, 0.1486], ["Ge", 0.75, 0.0, 0.1486], ["Ge", 0.5, 0.75, 0.1486], ["Ge", 0.75, 0.5, 0.1486], ["Ge", 0.125, 0.125, 0.1114], ["Ge", 0.375, 0.375, 0.1114], ["Ge", 0.125, 0.625, 0.1114], ["Ge", 0.375, 0.875, 0.1114], ["Ge", 0.625, 0.125, 0.1114], ["Ge", 0.875, 0.375, 0.1114], ["Ge", 0.625, 0.625, 0.1114], ["Ge", 0.875, 0.875, 0.1114], ["Ge", 0.0014, 0.9993, 0.072], ["Ge", 0.2467, 0.2525, 0.0731], ["Ge", 0.0027, 0.4965, 0.0744], ["Ge", 0.2467, 0.7536, 0.0741], ["Ge", 0.5015, 0.998, 0.0738], ["Ge", 0.7495, 0.2498, 0.074], ["Ge", 0.4968, 0.504, 0.0727], ["Ge", 0.7492, 0.7502, 0.0731], ["Ge", 0.1214, 0.3743, 0.0345], ["Ge", 0.3714, 0.1232, 0.0383], ["Ge", 0.1283, 0.8753, 0.034], ["Ge", 0.3665, 0.6303, 0.036], ["Ge", 0.625, 0.377, 0.0371], ["Ge", 0.875, 0.1265, 0.0357], ["Ge", 0.6235, 0.8723, 0.035], ["Ge", 0.8774, 0.6204, 0.0385], ["Ge", 0.9774, 0.2662, 0.9966], ["Ge", 0.2713, 0.9894, 0.9974], ["Ge", 0.0142, 0.7268, 0.0008], ["Ge", 0.2264, 0.5219, 0.9983], ["Ge", 0.511, 0.2341, 0.0028], ["Ge", 0.7324, 0.0193, 0.9991], ["Ge", 0.4719, 0.7714, 0.9983], ["Ge", 0.7725, 0.479, 0.0012], ["O", 0.5932, 0.532, 0.88], ["Ba", 0.7644, 0.5663, 0.5803], ["Ba", 0.7887, 0.1289, 0.6723], ["O", 0.2609, 0.9344, 0.6825], ["Ba", 0.623, 0.4865, 0.6672], ["O", 0.4516, 0.9245, 0.7447], ["O", 0.1529, 0.679, 0.7298], ["Ba", 0.2217, 0.8826, 0.7487], ["O", 0.1026, 0.7217, 0.5102], ["O", 0.2379, 0.7666, 0.5985], ["O", 0.2611, 0.0755, 0.7843], ["O", 0.3016, 0.2914, 0.7157], ["O", 0.7844, 0.8931, 0.4906], ["Ba", 0.7626, 0.2914, 0.5278], ["Ba", 0.1861, 0.1589, 0.5324], ["Ba", 0.858, 0.0327, 0.5693], ["Ba", 0.4486, 0.2697, 0.594], ["O", 0.7025, 0.6209, 0.5101], ["Ba", 0.3837, 0.5765, 0.6111], ["Ba", 0.8377, 0.2493, 0.9024], ["O", 0.8246, 0.3515, 0.6653], ["Ba", 0.0086, 0.9825, 0.9359], ["O", 0.8587, 0.2329, 0.733], ["O", 0.1142, 0.62, 0.9818], ["O", 0.2271, 0.2265, 0.4103], ["O", 0.3655, 0.5872, 0.4744], ["O", 0.0521, 0.8079, 0.8074], ["Ba", 0.8678, 0.2938, 0.8022], ["O", 0.6489, 0.1139, 0.5617], ["O", 0.9247, 0.4115, 0.5618], ["Ba", 0.9981, 0.415, 0.6256], ["Ba", 0.3138, 0.5157, 0.7398], ["Ba", 0.0323, 0.7611, 0.5726], ["O", 0.0027, 0.4225, 0.7604], ["Hf", 0.695, 0.7907, 0.5211], ["O", 0.9699, 0.4873, 0.4163], ["O", 0.4922, 0.9679, 0.4167], ["O", 0.9412, 0.6454, 0.6271], ["O", 0.7604, 0.8168, 0.569], ["Ba", 0.1302, 0.4815, 0.5351], ["Ba", 0.6437, 0.5598, 0.7655], ["Ba", 0.5439, 0.9463, 0.5975], ["O", 0.2947, 0.2669, 0.8719], ["O", 0.5126, 0.7129, 0.9582], ["O", 0.0696, 0.3513, 0.6893], ["Ba", 0.3773, 0.3663, 0.4523], ["Ba", 0.4176, 0.0936, 0.6988], ["Ba", 0.4911, 0.7317, 0.4395], ["Hf", 0.9117, 0.3829, 0.7128], ["O", 0.8712, 0.3733, 0.9821], ["O", 0.7081, 0.7077, 0.4114], ["O", 0.6978, 0.4318, 0.8182], ["Ba", 0.4945, 0.4994, 0.5247], ["O", 0.8901, 0.456, 0.8679], ["O", 0.9365, 0.0719, 0.8777], ["O", 0.629, 0.1829, 0.8823], ["Ba", 0.5066, 0.4927, 0.9417], ["Ba", 0.7687, 0.0533, 0.4435], ["O", 0.1871, 0.6192, 0.8597], ["O", 0.7152, 0.5388, 0.9634], ["Ba", 0.5163, 0.3316, 0.8482], ["O", 0.2277, 0.0461, 0.9574], ["O", 0.4969, 0.5987, 0.7155], ["O", 0.0721, 0.2444, 0.8142], ["O", 0.3958, 0.5036, 0.8029], ["Ba", 0.7313, 0.7508, 0.9427], ["O", 0.0166, 0.2139, 0.9553], ["Ba", 0.1622, 0.0114, 0.6263], ["Ba", 0.9735, 0.636, 0.7643], ["Ba", 0.1952, 0.4165, 0.8315], ["Ba", 0.7948, 0.7958, 0.6466], ["O", 0.634, 0.1309, 0.3876], ["O", 0.8929, 0.1548, 0.491], ["O", 0.5297, 0.84, 0.52], ["O", 0.5517, 0.3047, 0.4956], ["O", 0.7179, 0.6817, 0.818], ["O", 0.0736, 0.8408, 0.8841], ["Ba", 0.2608, 0.005, 0.4234], ["Ba", 0.4465, 0.0053, 0.8018], ["O", 0.2813, 0.7751, 0.412], ["Ba", 0.0214, 0.2676, 0.442], ["O", 0.814, 0.5309, 0.7216], ["O", 0.8228, 0.6945, 0.8857], ["O", 0.0167, 0.0339, 0.4171], ["O", 0.3917, 0.8981, 0.9835], ["Ba", 0.1236, 0.2148, 0.7497], ["O", 0.6228, 0.1302, 0.989], ["O", 0.5896, 0.013, 0.659], ["O", 0.4613, 0.2657, 0.9602], ["O", 0.2825, 0.4712, 0.9591], ["O", 0.2141, 0.5106, 0.6512], ["O", 0.5904, 0.4484, 0.5857], ["O", 0.7915, 0.2859, 0.4133], ["O", 0.9493, 0.7724, 0.9618], ["Ba", 0.1312, 0.7062, 0.6641], ["O", 0.225, 0.2224, 0.6335], ["O", 0.3221, 0.8491, 0.8341], ["O", 0.916, 0.9908, 0.6329], ["O", 0.5373, 0.514, 0.4132], ["O", 0.0691, 0.9772, 0.5521], ["O", 0.1283, 0.6236, 0.3838], ["Ba", 0.0172, 0.6098, 0.9096], ["Hf", 0.2545, 0.3467, 0.6678], ["Ba", 0.0146, 0.9239, 0.487], ["Ba", 0.5086, 0.0844, 0.5109], ["Ba", 0.1572, 0.0932, 0.8474], ["Ba", 0.2403, 0.2627, 0.9361], ["O", 0.3679, 0.058, 0.5624], ["Ba", 0.4586, 0.6627, 0.8394], ["Ba", 0.2966, 0.8463, 0.5337], ["O", 0.601, 0.6973, 0.6381], ["Hf", 0.7489, 0.5573, 0.8553], ["Ba", 0.7484, 0.5069, 0.439], ["O", 0.8603, 0.8848, 0.3906], ["O", 0.4242, 0.3734, 0.6531], ["O", 0.7621, 0.983, 0.9552], ["Ba", 0.1618, 0.6135, 0.4544], ["Ba", 0.8699, 0.8731, 0.8484], ["O", 0.1665, 0.3644, 0.4834], ["Ba", 0.5378, 0.0717, 0.9269], ["Ba", 0.4744, 0.7978, 0.6886], ["O", 0.3736, 0.3823, 0.382], ["O", 0.242, 0.0145, 0.4868], ["Hf", 0.1653, 0.7815, 0.8453], ["O", 0.3191, 0.4307, 0.5639]]}, "structure_after_r2scan": {"lattice_angstrom": [[11.361, 0.0, 0.0], [0.0, 11.361, 0.0], [0.0, 0.0, 38.227]], "sites_fractional": [["Ge", 0.9761, 0.9804, 0.3737], ["Ge", 0.2659, 0.27, 0.3675], ["Ge", 0.0121, 0.5205, 0.3718], ["Ge", 0.2332, 0.7311, 0.3699], ["Ge", 0.5251, 0.018, 0.3725], ["Ge", 0.735, 0.2405, 0.3705], ["Ge", 0.4852, 0.4826, 0.37], ["Ge", 0.7619, 0.7684, 0.3718], ["Ge", 0.1193, 0.378, 0.3342], ["Ge", 0.3783, 0.1233, 0.335], ["Ge", 0.121, 0.8754, 0.3358], ["Ge", 0.3773, 0.6264, 0.3342], ["Ge", 0.6253, 0.3764, 0.3334], ["Ge", 0.8751, 0.1251, 0.3353], ["Ge", 0.6262, 0.8771, 0.3343], ["Ge", 0.8742, 0.6303, 0.3351], ["Ge", 0.999, 0.249, 0.2974], ["Ge", 0.2494, 0.9998, 0.2981], ["Ge", 1.0, 0.7506, 0.297], ["Ge", 0.2497, 0.5007, 0.2972], ["Ge", 0.5006, 0.249, 0.2968], ["Ge", 0.7514, 0.0011, 0.297], ["Ge", 0.501, 0.7519, 0.2973], ["Ge", 0.7516, 0.5025, 0.2975], ["Ge", 0.125, 0.125, 0.26], ["Ge", 0.375, 0.375, 0.26], ["Ge", 0.125, 0.625, 0.26], ["Ge", 0.375, 0.875, 0.26], ["Ge", 0.625, 0.125, 0.26], ["Ge", 0.875, 0.375, 0.26], ["Ge", 0.625, 0.625, 0.26], ["Ge", 0.875, 0.875, 0.26], ["Ge", 0.0, 0.0, 0.2229], ["Ge", 0.25, 0.25, 0.2229], ["Ge", 0.0, 0.5, 0.2229], ["Ge", 0.25, 0.75, 0.2229], ["Ge", 0.5, 0.0, 0.2229], ["Ge", 0.75, 0.25, 0.2229], ["Ge", 0.5, 0.5, 0.2229], ["Ge", 0.75, 0.75, 0.2229], ["Ge", 0.125, 0.375, 0.1857], ["Ge", 0.375, 0.125, 0.1857], ["Ge", 0.125, 0.875, 0.1857], ["Ge", 0.375, 0.625, 0.1857], ["Ge", 0.625, 0.375, 0.1857], ["Ge", 0.875, 0.125, 0.1857], ["Ge", 0.625, 0.875, 0.1857], ["Ge", 0.875, 0.625, 0.1857], ["Ge", 0.0, 0.25, 0.1486], ["Ge", 0.25, 0.0, 0.1486], ["Ge", 0.0, 0.75, 0.1486], ["Ge", 0.25, 0.5, 0.1486], ["Ge", 0.5, 0.25, 0.1486], ["Ge", 0.75, 0.0, 0.1486], ["Ge", 0.5, 0.75, 0.1486], ["Ge", 0.75, 0.5, 0.1486], ["Ge", 0.125, 0.125, 0.1114], ["Ge", 0.375, 0.375, 0.1114], ["Ge", 0.125, 0.625, 0.1114], ["Ge", 0.375, 0.875, 0.1114], ["Ge", 0.625, 0.125, 0.1114], ["Ge", 0.875, 0.375, 0.1114], ["Ge", 0.625, 0.625, 0.1114], ["Ge", 0.875, 0.875, 0.1114], ["Ge", 0.0015, 0.9996, 0.073], ["Ge", 0.2476, 0.2516, 0.0737], ["Ge", 0.0028, 0.4966, 0.0747], ["Ge", 0.2482, 0.7521, 0.0744], ["Ge", 0.5015, 0.998, 0.0743], ["Ge", 0.7501, 0.2488, 0.0744], ["Ge", 0.4978, 0.5034, 0.0735], ["Ge", 0.7495, 0.7497, 0.0738], ["Ge", 0.1233, 0.3741, 0.0348], ["Ge", 0.3731, 0.1237, 0.0386], ["Ge", 0.1287, 0.876, 0.0351], ["Ge", 0.3698, 0.6297, 0.0362], ["Ge", 0.626, 0.377, 0.0379], ["Ge", 0.8759, 0.126, 0.0361], ["Ge", 0.6246, 0.8729, 0.0356], ["Ge", 0.877, 0.6209, 0.0388], ["Ge", 0.9775, 0.267, 0.9975], ["Ge", 0.2723, 0.9885, 0.9984], ["Ge", 0.0154, 0.7283, 0.0019], ["Ge", 0.2282, 0.5221, 0.9989], ["Ge", 0.5135, 0.2346, 0.0035], ["Ge", 0.7323, 0.0199, 0.9997], ["Ge", 0.4746, 0.7726, 0.9988], ["Ge", 0.7721, 0.479, 0.0019], ["O", 0.6077, 0.5418, 0.8808], ["Ba", 0.755, 0.5626, 0.5763], ["Ba", 0.7721, 0.1187, 0.6749], ["O", 0.2646, 0.9023, 0.6789], ["Ba", 0.6178, 0.4864, 0.6653], ["O", 0.4458, 0.9259, 0.7446], ["O", 0.1638, 0.6622, 0.7274], ["Ba", 0.2227, 0.8698, 0.7471], ["O", 0.0976, 0.721, 0.5099], ["O", 0.2263, 0.7543, 0.5954], ["O", 0.2436, 0.0622, 0.783], ["O", 0.2949, 0.2965, 0.7162], ["O", 0.7839, 0.8819, 0.4849], ["Ba", 0.7611, 0.2744, 0.5242], ["Ba", 0.1915, 0.1608, 0.5348], ["Ba", 0.8505, 0.0245, 0.575], ["Ba", 0.4567, 0.2532, 0.598], ["O", 0.6919, 0.6138, 0.5055], ["Ba", 0.3718, 0.5592, 0.6079], ["Ba", 0.8453, 0.2542, 0.9032], ["O", 0.8082, 0.3404, 0.6661], ["Ba", 0.0096, 0.9829, 0.9356], ["O", 0.8458, 0.2289, 0.7344], ["O", 0.1152, 0.6209, 0.9837], ["O", 0.2252, 0.2231, 0.4092], ["O", 0.3597, 0.5862, 0.4759], ["O", 0.0735, 0.7902, 0.8076], ["Ba", 0.8719, 0.2874, 0.8036], ["O", 0.6466, 0.1108, 0.5616], ["O", 0.9165, 0.4021, 0.5587], ["Ba", 0.978, 0.4095, 0.6244], ["Ba", 0.3295, 0.509, 0.7414], ["Ba", 0.0176, 0.7571, 0.5704], ["O", 0.9895, 0.4145, 0.7595], ["Hf", 0.6917, 0.7847, 0.5158], ["O", 0.9657, 0.4864, 0.4141], ["O", 0.4905, 0.9648, 0.4141], ["O", 0.9271, 0.633, 0.6233], ["O", 0.7577, 0.8082, 0.5632], ["Ba", 0.1245, 0.4746, 0.5353], ["Ba", 0.6608, 0.5574, 0.7656], ["Ba", 0.5484, 0.9257, 0.5981], ["O", 0.3011, 0.2663, 0.8734], ["O", 0.5172, 0.7148, 0.9589], ["O", 0.0582, 0.3397, 0.6879], ["Ba", 0.3686, 0.3635, 0.4517], ["Ba", 0.3981, 0.0889, 0.695], ["Ba", 0.4863, 0.7282, 0.4405], ["Hf", 0.9025, 0.3756, 0.7119], ["O", 0.8708, 0.373, 0.9832], ["O", 0.7042, 0.708, 0.4095], ["O", 0.7088, 0.4315, 0.8204], ["Ba", 0.4877, 0.4813, 0.5238], ["O", 0.9062, 0.4607, 0.87], ["O", 0.9437, 0.0747, 0.877], ["O", 0.6367, 0.1915, 0.8856], ["Ba", 0.5076, 0.496, 0.9416], ["Ba", 0.7601, 0.0441, 0.4396], ["O", 0.2224, 0.6264, 0.8629], ["O", 0.7139, 0.5378, 0.9641], ["Ba", 0.526, 0.3384, 0.8497], ["O", 0.2253, 0.0461, 0.9589], ["O", 0.5117, 0.5957, 0.7172], ["O", 0.0801, 0.2512, 0.8148], ["O", 0.4037, 0.4942, 0.8058], ["Ba", 0.7355, 0.7496, 0.9428], ["O", 0.0176, 0.2153, 0.9562], ["Ba", 0.1896, 0.989, 0.6197], ["Ba", 0.9824, 0.627, 0.7628], ["Ba", 0.2003, 0.4191, 0.8349], ["Ba", 0.7949, 0.7736, 0.652], ["O", 0.6289, 0.1307, 0.3846], ["O", 0.8901, 0.1452, 0.4856], ["O", 0.5277, 0.8389, 0.5151], ["O", 0.5456, 0.2926, 0.4938], ["O", 0.7541, 0.6785, 0.8166], ["O", 0.0837, 0.8407, 0.884], ["Ba", 0.2623, 0.0039, 0.4243], ["Ba", 0.4383, 0.0193, 0.7995], ["O", 0.2782, 0.7744, 0.4118], ["Ba", 0.0159, 0.2653, 0.4392], ["O", 0.8196, 0.5354, 0.7174], ["O", 0.835, 0.698, 0.8867], ["O", 0.02, 0.0281, 0.4153], ["O", 0.3903, 0.896, 0.9841], ["Ba", 0.1196, 0.2146, 0.7498], ["O", 0.6238, 0.1306, 0.9894], ["O", 0.5714, 0.0198, 0.6578], ["O", 0.4626, 0.2693, 0.9613], ["O", 0.2808, 0.4743, 0.9588], ["O", 0.1893, 0.4901, 0.6426], ["O", 0.5761, 0.451, 0.587], ["O", 0.7874, 0.2846, 0.4112], ["O", 0.9539, 0.7737, 0.9623], ["Ba", 0.1303, 0.6927, 0.6615], ["O", 0.2493, 0.195, 0.641], ["O", 0.3373, 0.8583, 0.8366], ["O", 0.8893, 0.969, 0.6364], ["O", 0.5315, 0.5137, 0.4124], ["O", 0.0626, 0.9808, 0.5541], ["O", 0.1283, 0.6215, 0.383], ["Ba", 0.0328, 0.6168, 0.9114], ["Hf", 0.245, 0.341, 0.6675], ["Ba", 0.008, 0.9381, 0.4881], ["Ba", 0.498, 0.0766, 0.5125], ["Ba", 0.1591, 0.0944, 0.8476], ["Ba", 0.2415, 0.263, 0.9375], ["O", 0.3603, 0.0412, 0.5681], ["Ba", 0.4618, 0.661, 0.841], ["Ba", 0.2918, 0.8352, 0.5318], ["O", 0.5937, 0.706, 0.6359], ["Hf", 0.7659, 0.5597, 0.856], ["Ba", 0.7447, 0.507, 0.4375], ["O", 0.8575, 0.8849, 0.3879], ["O", 0.4117, 0.3876, 0.6541], ["O", 0.7631, 0.9812, 0.9562], ["Ba", 0.1532, 0.6099, 0.4544], ["Ba", 0.8858, 0.8654, 0.846], ["O", 0.1563, 0.3726, 0.4805], ["Ba", 0.5403, 0.0741, 0.927], ["Ba", 0.4752, 0.795, 0.6891], ["O", 0.3695, 0.3811, 0.3811], ["O", 0.2521, 0.0207, 0.4883], ["Hf", 0.1841, 0.7832, 0.8468], ["O", 0.3127, 0.3899, 0.5608]]}, "definitions": "The barrier for holes is the channel's valence edge less the insulator's, and that for electrons is the insulator's conduction edge less the channel's. By our own rule, the glass's valence edge passes over one filled level for every 20 anions, which in oxides usually puts it 0.2 to 0.7 eV under the highest, and with nitrogen can put it further. Its conduction edge passes over up to as many empty levels that are spread over fewer than ten atoms.", "run_times": ["r²SCAN and HSE06 on the channel's crystal in our DFT code (8 atoms): 44 s on 16 vCPUs (Intel Xeon).", "melt, quench and vibrations of the glass with PET-MAD, 6 runs (90 atoms): 1,474 to 1,768 s each on 4 vCPUs (AMD EPYC).", "r²SCAN relaxation of the glass in our DFT code, 6 runs (90 atoms): 145 to 684 s each on 16 vCPUs (AMD EPYC).", "levels of the glass in our DFT code, once with HSE06 and twice with dielectric-dependent PBE0, 6 runs (90 atoms): 370 to 619 s each on 16 vCPUs (AMD EPYC, Intel Xeon).", "melt and quench of the insulator on the channel with PET-MAD, 10 runs (213 atoms): 721 to 1,170 s each on 16 vCPUs (AMD EPYC).", "r²SCAN relaxation of the stack in our DFT code, 10 runs (213 atoms): 396 to 1,204 s each on 16 vCPUs (AMD EPYC, Intel Xeon)."]}